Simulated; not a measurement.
{"formula": "Cu7PSe6", "space_group": "P2_13", "property": "refractive index and optical absorption", "method": {"name": "r²SCAN by independent particles, moved to HSE06's gap, without excitons, local fields, phonons or spin–orbit coupling", "program": "dft", "known_error": "In our tests on 54 crystals with direct gaps over 1.2 eV, it missed the refractive index measured below the gap by 3% on average, while Abbe numbers were about a quarter too high, and absorption near the edge was often only half the measured."}, "notes": ["The onsets share the error of HSE06's gap. In our tests on 80 compounds of Cu or Ag, HSE06 missed the measured gap by 0.35 eV on average, and was usually too narrow.", "The remaining notes are on the crystal's structure and ground state.", "r²SCAN puts Cu's and Ag's filled d levels too high, so such a compound's gap is typically 0.6 to 1.1 eV too narrow, and can close."], "caution": "Some of these results are doubtful; see the notes after them.", "values": {"refractive_index_at_long_wavelengths": 3.16, "electronic_permittivity": 10.0, "refractive_index_at_589_nm": 3.66, "abbe_number": null, "onset_of_direct_absorption_at_1_per_μm_eV": 1.55, "onset_above_band_gap_eV": 0.61, "onset_of_direct_absorption_at_10_per_μm_eV": 2.26, "direct_absorption_at_589_nm_per_μm": 8.4, "efficiency_of_an_ideal_solar_cell_0.5_μm_thick_by_direct_absorption_percent": 20.1}, "structure": {"cell": {"a": 10.069}, "sites": [["Cu", "4a", 0.1, 0.1, 0.1], ["Cu", "12b", 0.0237, 0.3532, 0.3214], ["Cu", "12b", 0.03, 0.774, 0.7493], ["P", "4a", 0.4932, 0.4932, 0.4932], ["Se", "4a", 0.2326, 0.2326, 0.2326], ["Se", "4a", 0.6215, 0.6215, 0.6215], ["Se", "4a", 0.9708, 0.9708, 0.9708], ["Se", "12b", 0.1191, 0.1223, 0.6444]], "relaxed_in": "r²SCAN", "starting_structure": "a calculated one from the Open Quantum Materials Database"}, "ground_state": {"method": "r²SCAN", "program": "dft", "energy_above_hull_meV_per_atom": 79, "magnetic_order": "none"}, "notes_on_the_results": {"notes": ["Every transition is moved up by 0.59 eV, which makes the least direct gap 0.94 eV, as in HSE06. That is also its band gap.", "The transition across r²SCAN's least direct gap, at Γ, is weak: its Kane energy 2|p|²/m is 0.16 eV, as a mean over polarisations. That is summed over the 3 transitions within about 0.03 eV of the lowest. The first transition at that point whose mean Kane energy is 1 eV or more lies 0.93 eV higher.", "Direct absorption that is under 1 per μm, but can still matter in a thick piece, begins at the least direct gap of 0.94 eV.", "Up to 8 eV, the mean ε₂, smoothed by 0.1 eV, has peaks of 13 at 3.8 eV and 8.4 at 7.3 eV.", "Light of 589 nm lies above the direct gap, so the index there is the real part of a complex one, which we haven't tested and which can change fast with the wavelength. The index rises by 0.1057 from 656 to 486 nm, for an Abbe number of 25.1, which doesn't count, since the crystal absorbs at or near those wavelengths.", "Sunlight (AM1.5G) offers 51.6 mA/cm² above the band gap of 0.94 eV, of which a film 500 nm thick on a mirror, with no reflection at its front, absorbs 34.3. With only the radiative loss of a perfect absorber with that gap, a film's efficiency would be 20.1%. That is as uncertain as the absorption near the edge.", "The shift exceeds the gap that it corrects, so the strength of the absorption near the edge is uncertain.", "The remaining notes are on the crystal's structure and ground state.", "Another structure of this formula, a measured one (COD 2102192) in space group Pna2_1, lies 13 meV per atom below the crystal."]}, "run_times": {"this_property": ["HSE06 single point, 2 runs (56 atoms, 4 k-points): 47 to 48 s each on 32 vCPUs (Intel Xeon).", "r²SCAN single point with independent-particle optics (56 atoms, 32 k-points, 668 bands, k·p interpolation between the k-points): 3.1 min on 16 vCPUs (Intel Xeon).", "r²SCAN single point with independent-particle optics (56 atoms, 32 k-points, 1 k-point for the optics, 66 empty bands): 97 s on 16 vCPUs (Intel Xeon).", "Together these used 2.1 vCPU-hours."]}}